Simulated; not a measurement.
{"formula": "VS2", "space_group": "P6_3mc", "property": "band gap", "method": {"name": "HSE06, without phonons or spin–orbit coupling", "program": "dft", "known_error": "In our tests HSE06 left no gap in two magnets that are measured to have one of about 1 eV or more."}, "notes": ["The calculation keeps the crystal's symmetry, so it could miss a gap that needs orbitals or charges to order, or atoms to pair.", "The remaining notes are on the crystal's structure and ground state.", "r²SCAN+rVV10 can give a metal moments that are too large, or that the real one lacks, and can choose the wrong order."], "caution": "Some of these results are doubtful; see the notes after them.", "structure": {"cell": {"a": 3.253, "c": 11.69}, "sites": [["V", "2b", "1/3", "2/3", 0], ["S", "2a", 0, 0, 0.122], ["S", "2b", "1/3", "2/3", 0.3783]], "relaxed_in": "r²SCAN+rVV10", "starting_structure": "a calculated one from the Alexandria database"}, "values": {"band_gap_eV": 0.0}, "ground_state": {"method": "r²SCAN+rVV10", "program": "dft", "energy_above_hull_meV_per_atom": 30, "band_gap_eV": 0.0, "magnetic_order": "ferromagnetic", "kind_of_order_is_decided_in_this_method": false}, "notes_on_the_results": {"notes": ["It isn't counted as a half-metal in HSE06: the minority spin has a gap of 0.45 eV, but the Fermi level lies at or beyond its lower edge.", "HSE06's state is the lower of two that were found with the d or f orbitals filled differently, by 2 meV per atom.", "The remaining notes are on the crystal's structure and ground state.", "The crystal's relaxation began in space group Cmc2_1 with 6 atoms in the primitive cell, and ended within 0.03 Å of the higher symmetry of space group P6_3mc.", "Another structure of this formula, one from the Materials Project in space group P6_3/mmc, lies 16 meV per atom below the crystal.", "The magnetic order is undecided, since the lowest states are too close to rank with confidence.", "The V ions lie on a symmetry axis and, by a rough count from the net moment, may have their d level partly filled, and no run started from a Jahn–Teller distortion that alternates from ion to ion. So r²SCAN+rVV10 could have missed a gap that needs such a distortion, or an order of the orbitals or charges.", "The ground state's bands, in r²SCAN+rVV10, touch or overlap only slightly, and that functional can close a real gap."]}, "run_times": {"this_property": ["HSE06 single point with band energies, 2 runs (6 atoms, 192 k-points, bands at 7 k-points, spin-polarised): 32 to 54 s each on 16 vCPUs (AMD EPYC).", "PBEsol+U single point, 2 runs (6 atoms, 50 k-points, spin-polarised): 6 to 11 s each on 4 vCPUs (AMD EPYC).", "PBEsol+U search for the lowest filling of the orbitals (6 atoms, 50 k-points, spin-polarised, light settings): 1.7 min on 4 vCPUs (AMD EPYC).", "PBEsol+U single point, 2 runs (6 atoms, 50 k-points, spin-polarised): 7 to 8 s each on 4 vCPUs (AMD EPYC).", "Together these used 32 vCPU-minutes."]}}